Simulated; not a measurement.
{"material": "Al0.67Sc0.33N with La on 16.7% of the cation sites, as a (0001) film at +3% biaxial strain", "wanted": "its permittivity, stiffness and piezoelectric constants", "series": ["Wurtzites with 8 La on cation sites, in a cell of 48 formula units, as a film at +3% strain: the host changes", "Al0.67Sc0.33N with 8 X on cation sites, in a cell of 48 formula units, as a film at +3% strain: the element X changes", "Al0.67Sc0.33N with n La on cation sites, in a cell of 48 formula units, as a film at +3% strain: the number n changes", "Al0.67Sc0.33N with 8 La on cation sites, in a cell of 48 formula units, as a film: the strain changes"], "method": "Plane-wave PAW DFT in our DFT code, at 0 K, in a neutral periodic cell of 48 formula units, Al24Sc16La8N48, with a smooth cutoff centred at 570 eV (510 in HSE06). Structures were searched with the learned potential PET-MAD, and relaxed on the forces of r²SCAN+rVV10. The cations are in one fixed quasi-random arrangement. The film is a bulk cell with no surfaces, whose plane is held at this strain from the same composition's stress-free wurtzite phase (positive is tensile). Its height is free. Values in r²SCAN, PBEsol and LDA are each relaxed again in that functional, on its own lattice. Gaps are between the last filled and the first empty level on four k-points that include Γ, after a search for lower electronic states, and HSE06's are on the r²SCAN+rVV10 structures. Optical permittivities and Born charges are by perturbation theory, on k-points that our DFT code refines. The ions' harmonic response, the stiffness and the Berry phases are by finite differences on the k-point (¼, ¼, ¼).", "definitions": "Permittivities are relative and at fixed strain, stiffnesses are at fixed field, and piezoelectric constants are the proper ones. All are those of one domain, with no part from moving walls, hopping defects or a change of phase. Axis 3 is c, from a cation to the anion that it bonds along c, and the tensors are averaged about it. d33f = e33/C33 and e31f = e31 − e33·C13/C33 are a clamped film's, kt² = e33²/(e33² + ε₀·ε33·C33), and the sound speed is the longitudinal one at open circuit. Stiffnesses are the slopes of the stress in the strained state, and C13 is that of σ3. The effective polar frequency is that at which one vibration with all the Born charges' strength would give the ions' part of the permittivity. The shifts are means along axis 3, for a field or a strain along it, and linearity is tested only there. Coordinations are Hoppe's effective ones.", "known_errors": ["Mean errors of r²SCAN+rVV10 against measurements at room temperature, with marks that were set beforehand: undoped wurtzites' stiffness, 5% on 15 values (mark 10%); undoped wurtzites' piezoelectric constants, 17% on 6 values (mark 20%); undoped wurtzites' static permittivity, 8% on 5 values (mark 15%); AlScN's stiffness, 5% on 14 values (mark 10%) and 8% on 6 changes with doping (mark 50%); AlScN's piezoelectric constants e, 10% on 11 values (mark 20%) and 22% on 2 changes with doping (mark 50%); AlScN's piezoelectric constants d, 13% on 7 values (mark 30%); d33 in wurtzite alloys other than AlScN, 57% on 4 values (mark 30%), which misses; their gain in d33, 37% on 6 changes with doping (mark 50%); AlN alloys' coupling, 36% on 7 values (mark 30%) and 65% on 2 changes with doping (mark 50%), which misses; AlN alloys' sound speed, 6% on 5 values (mark 7%) and 20% on 3 changes with doping (mark 50%); AlN alloys' static permittivity, 19% on 8 values (mark 20%); wurtzites' optical permittivity, 12% on 11 values (mark 10%) and 37% on 5 changes with doping (mark 50%), which misses.", "For AlN and its alloys alone, the sizes were off by these amounts: static permittivity −35 to +15% (9 values); constants e −13 to +24% (14 values); constants d −22 to +28% (9 values); coupling −4 to +94% (7 values); stiffness −16 to +14% (19 values); optical permittivity −6 to −3% (3 values).", "Most alloys' measured values are films' or resonators', and laboratories differ by up to about half, so that error may not all be the method's. Strained films, GaN's piezoelectric constants and hosts other than AlN, GaN and ZnO weren't checked against measurements.", "Against denser k-meshes, in three alloys, the semilocal permittivities, stiffnesses and e33 moved by 0.2% at most, and the shears' e by under 2%.", "In 8 polar cells VASP, along our DFT code's patterns of shifts, differed on average by 12.6% in the ions' part of ε33, 1.2% in e33 and 0.3% in C33.", "In 12 nitride alloys, the standard deviation between two or three quasi-random arrangements was 0 to 8% in e33, 1 to 12% in d33f and 0 to 5% in ε33."], "phases": {"wurtzite": {"static_permittivity_33": {"r²SCAN+rVV10": 18.43, "r²SCAN": 18.55, "PBEsol": 19.99, "LDA": 19.59}, "static_permittivity_11": {"r²SCAN+rVV10": 13.73, "r²SCAN": 13.82, "PBEsol": 14.34, "LDA": 14.13}, "optical_permittivity_33": {"r²SCAN+rVV10": 6.03, "r²SCAN": 5.99, "PBEsol": 6.72, "LDA": 6.7}, "optical_permittivity_11": {"r²SCAN+rVV10": 5.85, "r²SCAN": 5.8, "PBEsol": 6.43, "LDA": 6.43}, "e33_C_per_m2": {"r²SCAN+rVV10": 2.64, "r²SCAN": 2.55, "PBEsol": 2.9, "LDA": 3.01}, "e31_C_per_m2": {"r²SCAN+rVV10": -0.57, "r²SCAN": -0.55, "PBEsol": -0.59, "LDA": -0.62}, "e15_C_per_m2": {"r²SCAN+rVV10": -0.29, "r²SCAN": -0.26, "PBEsol": -0.28, "LDA": -0.31}, "d33f_pm_per_V": {"r²SCAN+rVV10": 15.69, "r²SCAN": 15.04, "PBEsol": 19.58, "LDA": 19.74}, "e31f_C_per_m2": {"r²SCAN+rVV10": -2.28, "r²SCAN": -2.17, "PBEsol": -2.71, "LDA": -2.87}, "thickness_coupling_kt2_percent": {"r²SCAN+rVV10": 20.2, "r²SCAN": 18.9, "PBEsol": 24.3, "LDA": 25.5}, "C33_GPa": {"r²SCAN+rVV10": 168, "r²SCAN": 170, "PBEsol": 148, "LDA": 153}, "C11_GPa": {"r²SCAN+rVV10": 195, "r²SCAN": 195, "PBEsol": 189, "LDA": 198}, "C12_GPa": {"r²SCAN+rVV10": 112, "r²SCAN": 108, "PBEsol": 111, "LDA": 119}, "C13_GPa": {"r²SCAN+rVV10": 109, "r²SCAN": 108, "PBEsol": 108, "LDA": 114}, "C44_GPa": {"r²SCAN+rVV10": 86, "r²SCAN": 86, "PBEsol": 83, "LDA": 86}, "sound_speed_along_c_km_per_s": {"r²SCAN+rVV10": 7.18, "r²SCAN": 7.18, "PBEsol": 6.89, "LDA": 6.97}, "gap_eV": {"r²SCAN+rVV10": 2.35, "r²SCAN": 2.37, "PBEsol": 1.97, "LDA": 1.96, "HSE06": 3.09}, "lattice_constants_A": {"r²SCAN+rVV10": [3.519, 4.976], "r²SCAN": [3.526, 4.993], "PBEsol": [3.522, 4.928], "LDA": [3.493, 4.878]}, "what_explains_them_in_r²SCAN+rVV10": {"c_over_a": 1.414, "mean_u": 0.4163, "least_and_most_buckling_of_a_column_A": [0.13, 0.62], "volume_per_cation_site_A3": 26.68, "density_g_per_cm3": 4.085, "by_element": {"Al": {"coordination": 3.9, "bond_A": 1.939, "bader_charge_e": 2.47, "born_charge_11_33_e": [2.69, 2.74], "shift_against_N_pm_per_MV_per_cm": 0.4, "shift_against_N_pm_per_percent_of_strain": 1.33}, "Sc": {"coordination": 4.1, "bond_A": 2.138, "bader_charge_e": 1.89, "born_charge_11_33_e": [3.04, 3.48], "shift_against_N_pm_per_MV_per_cm": 0.67, "shift_against_N_pm_per_percent_of_strain": 2.01}, "La": {"coordination": 4.3, "bond_A": 2.402, "bader_charge_e": 1.82, "born_charge_11_33_e": [3.85, 3.92], "shift_against_N_pm_per_MV_per_cm": 0.73, "shift_against_N_pm_per_percent_of_strain": 1.77}, "N": {"coordination": 3.4, "bond_A": 2.014, "bader_charge_e": -2.17, "born_charge_11_33_e": [-3.0, -3.18]}}, "mean_stress_in_the_plane_GPa": 5.6, "effective_polar_frequency_11_33_per_cm": [452, 382], "ions'_part_of_the_permittivity_33": {"linear": 12.4, "between fields of ±1 MV/cm": 12.35}, "with_the_ions_clamped": {"e33_C_per_m2": -0.43, "C33_GPa": 308}, "ions'_part_of_e33_C_per_m2": {"linear": 3.07, "between strains of ±0.5%": 3.08}}}}, "changes": {"from": "Al0.67Sc0.33N with La on 16.7% of the cation sites, as a (0001) film at 0% biaxial strain", "the wurtzite phase's static permittivity along c": {"r²SCAN+rVV10": 1.7, "r²SCAN": 1.71, "PBEsol": 2.17, "LDA": 2.09, "methods_agree_on_the_sign": "yes"}, "the wurtzite phase's e33, in C/m²": {"r²SCAN+rVV10": 0.55, "r²SCAN": 0.53, "PBEsol": 0.64, "LDA": 0.65, "methods_agree_on_the_sign": "yes"}, "the wurtzite phase's d33 with its plane clamped, in pm/V": {"r²SCAN+rVV10": 5.13, "r²SCAN": 4.93, "PBEsol": 6.97, "LDA": 7.05, "methods_agree_on_the_sign": "yes"}, "the wurtzite phase's thickness coupling kt², in %": {"r²SCAN+rVV10": 7.2, "r²SCAN": 6.9, "PBEsol": 9.0, "LDA": 9.3, "methods_agree_on_the_sign": "yes"}, "the wurtzite phase's C33, in GPa": {"r²SCAN+rVV10": -30, "r²SCAN": -30, "PBEsol": -31, "LDA": -33, "methods_agree_on_the_sign": "yes"}}, "r²SCAN+rVV10_structure_of_the_wurtzite_phase": {"cell_A": [[10.558, 0.0, 0.0], [0.0, 12.191, 0.0], [0.0, 0.0, 9.951]], "fractional_positions": {"Al": "0.0021 0.0069 0.0081; 0.1671 0.2342 0.0168; 0.9870 0.1456 0.2483; 0.9952 0.9966 0.5035; 0.9970 0.1455 0.7592; 0.1608 0.9302 0.2554; 0.0264 0.5044 0.5158; 0.0031 0.6784 0.7735; 0.1569 0.9254 0.7584; 0.3480 0.1623 0.2580; 0.5001 0.3979 0.2753; 0.5161 0.2461 0.5018; 0.3504 0.5003 0.0209; 0.4918 0.7596 0.0130; 0.4968 0.9270 0.2520; 0.4794 0.7608 0.4969; 0.4898 0.9184 0.7641; 0.8457 0.2362 0.0078; 0.6697 0.1733 0.2436; 0.8412 0.2276 0.5001; 0.6752 0.1558 0.7657; 0.8342 0.9286 0.2475; 0.6303 0.5064 0.4661; 0.8435 0.9256 0.7749", "Sc": "0.1790 0.4112 0.2275; 0.0072 0.4885 0.9953; 0.1686 0.7654 0.9843; 0.1573 0.7629 0.5128; 0.3245 0.0016 0.0023; 0.4927 0.2515 0.9848; 0.3327 0.9938 0.4870; 0.3309 0.1550 0.7388; 0.5059 0.4102 0.7076; 0.3339 0.6870 0.2365; 0.3426 0.5212 0.4730; 0.3314 0.6800 0.7492; 0.6653 0.0042 0.9911; 0.8520 0.3905 0.2776; 0.8288 0.7666 0.9915; 0.6465 0.6835 0.2370", "La": "0.1497 0.2473 0.4753; 0.1987 0.4131 0.7580; 0.0000 0.6713 0.2381; 0.6681 0.0158 0.4995; 0.8450 0.3945 0.7195; 0.6672 0.4797 0.0268; 0.8194 0.7487 0.5092; 0.6450 0.6635 0.7508", "N": "0.0002 0.9971 0.1961; 0.1681 0.2260 0.2125; 0.9698 0.1381 0.4355; 0.1763 0.4417 0.4534; 0.9974 0.9933 0.7003; 0.1485 0.2215 0.7102; 0.0036 0.1618 0.9556; 0.1902 0.4069 0.0034; 0.0020 0.4806 0.2001; 0.1782 0.7839 0.1929; 0.0074 0.6548 0.4764; 0.1493 0.9302 0.4468; 0.0199 0.5272 0.7204; 0.1537 0.7662 0.7334; 0.9997 0.6687 0.9713; 0.1505 0.9354 0.9471; 0.3333 0.0071 0.2193; 0.5006 0.2511 0.2001; 0.3705 0.1622 0.4521; 0.4925 0.3996 0.4652; 0.3271 0.9873 0.7108; 0.5232 0.2302 0.6983; 0.3216 0.1687 0.9518; 0.4763 0.4175 0.9281; 0.3672 0.4992 0.2146; 0.4904 0.7790 0.1985; 0.3242 0.6942 0.4507; 0.4934 0.9064 0.4395; 0.3623 0.5255 0.6808; 0.4819 0.7779 0.6888; 0.3444 0.6614 0.9715; 0.4877 0.9074 0.9530; 0.6605 0.0114 0.2156; 0.8386 0.2258 0.1955; 0.6757 0.2044 0.4302; 0.9094 0.3780 0.4778; 0.6631 0.9930 0.7492; 0.8336 0.1960 0.6887; 0.6795 0.1771 0.9538; 0.8532 0.3880 0.9636; 0.6673 0.4782 0.2717; 0.8089 0.7765 0.2098; 0.6130 0.6612 0.4513; 0.8535 0.9215 0.4370; 0.6675 0.4907 0.6535; 0.8479 0.7670 0.7565; 0.6483 0.6770 0.9965; 0.8467 0.9383 0.9629"}}, "run_times": ["one phase's search with PET-MAD, and its r²SCAN+rVV10 relaxations in our DFT code, 2 runs (96 atoms): 278 to 316 s each on 8 vCPUs (AMD EPYC).", "one phase's r²SCAN+rVV10 relaxations in our DFT code as a clamped film, with starts and steps from PET-MAD (96 atoms): 138 s on 8 vCPUs (AMD EPYC).", "r²SCAN+rVV10 relaxations and responses to fields and strains, for 1 phase, in our DFT code (96 atoms): 1,035 s on 16 vCPUs (AMD EPYC).", "the phases relaxed again in r²SCAN, in our DFT code, with steps from PET-MAD (96 atoms): 149 s on 8 vCPUs (AMD EPYC).", "r²SCAN relaxations and responses to fields and strains, for 1 phase, in our DFT code (96 atoms): 771 s on 16 vCPUs (AMD EPYC).", "the phases relaxed again in PBEsol, in our DFT code, with steps from PET-MAD (96 atoms): 118 s on 8 vCPUs (AMD EPYC).", "PBEsol relaxations and responses to fields and strains, for 1 phase, in our DFT code (96 atoms): 1,307 s on 16 vCPUs (Intel Xeon).", "the phases relaxed again in LDA, in our DFT code, with steps from PET-MAD (96 atoms): 97 s on 8 vCPUs (AMD EPYC).", "LDA relaxations and responses to fields and strains, for 1 phase, in our DFT code (96 atoms): 1,152 s on 16 vCPUs (Intel Xeon).", "HSE06 single points in our DFT code, with a search for lower electronic states (96 atoms): 276 s on 16 vCPUs (Intel Xeon 6975P-C)."]}